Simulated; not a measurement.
{"formula": "Ca2AlNbO6", "space_group": "P2_1/c", "property": "relaxed structure and ground state", "method": {"name": "HSEsol", "program": "dft", "in_general": "The crystal is relaxed with density functional theory in a plane-wave PAW code, using HSEsol, a hybrid of PBEsol with a quarter of exact exchange at short range, with spin. DFT starts from a learned potential's guess (PET-MAD or PET-OMat) where that lies near the starting structure, and from the starting structure too where the guess goes far. A few collinear magnetic orders are tried wherever a moment survives, and the relaxation keeps the starting symmetry unless such an order lowers it. All this is at 0 K, for perfectly ordered crystals, without zero-point energy, spin–orbit coupling, a Hubbard U or long-range dispersion forces. Here r²SCAN relaxes each crystal first and searches its magnetic orders. HSEsol then relaxes it again on a coarser k-mesh, and its energy is corrected to the usual mesh by the change that r²SCAN shows between the two. In HSE06, where we tested it, that leaves an error of about 2 meV per atom in an insulator, and up to 20 in a metal. Where both functionals give a crystal no moments and a gap of over 0.15 eV, and r²SCAN shows that the coarser mesh displaces its structure, that is corrected in the same way.", "caveats": ["HSEsol keeps HSE06's screening length, which HSE06's authors chose partly by its agreement with 13 solids' measured band gaps, and this crystal may have been among them."]}, "structure": {"cell": {"a": 5.313, "b": 5.381, "c": 9.217, "beta": 125.07}, "sites": [["Ca", "4e", 0.241, 0.0372, 0.7489], ["Al", "2a", 0, 0, 0], ["Nb", "2d", 0.5, 0, 0.5], ["O", "4e", 0.1703, 0.2165, 0.4625], ["O", "4e", 0.2456, 0.7089, 0.4619], ["O", "4e", 0.3179, 0.0168, 0.2455]], "relaxed_in": "HSEsol", "starting_structure": "a calculated one from the Open Quantum Materials Database", "before_relaxation": {"space_group": "P2_1/c", "cell": {"a": 5.363, "b": 5.446, "c": 9.312, "beta": 125.04}, "sites": [["Ca", "4e", 0.2407, 0.04, 0.7487], ["Al", "2a", 0, 0, 0], ["Nb", "2d", 0.5, 0, 0.5], ["O", "4e", 0.1633, 0.2154, 0.4607], ["O", "4e", 0.2447, 0.7045, 0.4599], ["O", "4e", 0.3197, 0.019, 0.2435]]}}, "values": {"volume_Å3_per_atom": 10.78, "density_g_per_cm3": 4.56, "formation_energy_eV_per_atom": -3.205, "band_gap_eV": 5.22, "least_direct_gap_eV": 5.29, "magnetic_order": "none"}, "notes_on_the_results": {"notes": ["Relaxed Ca₂AlNbO₆: space group P2_1/c, 20 atoms in the primitive cell, 10.78 Å³ per atom, 4.56 g/cm³", "Neighbours: Ca has 10 O (8 at 2.33 to 2.65 and 2 at 3.01 Å) [2 more O at 3.19 to 3.21 Å]. Al has 6 O (2 at 1.89 and 4 at 1.90 Å) [AlO₆ octahedron]. Nb has 6 O at 1.96 Å [NbO₆ octahedron]. O1 has 1 Al at 1.90 Å, 1 Nb at 1.96 Å (Al–O–Nb 156°) and 3 Ca (1 at 2.35, 1 at 2.57 and 1 at 2.63 Å). O2 has 1 Al at 1.90 Å, 1 Nb at 1.96 Å (Al–O–Nb 156°) and 3 Ca (1 at 2.36, 1 at 2.56 and 1 at 2.65 Å). O3 has 1 Al at 1.89 Å, 1 Nb at 1.96 Å (Al–O–Nb 156°) and 4 Ca (1 at 2.33, 1 at 2.44 and 2 at 3.01 Å). The shortest Ca–Al distance is 3.12 Å, Ca–Nb 3.13 Å, Ca–Ca 3.72 Å and Al–Nb 3.77 Å.", "Formation energy: −3.205 eV per atom, from fcc Ca (space group Fm-3m), fcc Al (space group Fm-3m), bcc Nb (space group Im-3m) and O₂ molecules.", "Magnetism: no moments.", "r²SCAN had relaxed the crystal to 11.06 Å³ per atom.", "Band gap (HSEsol): 5.22 eV, indirect, from a point near k = (0.4, 0.33, −0.4) to Γ. The least direct gap is 5.29 eV, at Γ. On this structure r²SCAN's gap is 4.18 eV, and its least direct gap is 4.22 eV. Here k is in the reciprocal axes of the conventional cell."]}, "run_times": {"this_calculation": ["r²SCAN single point, 2 runs (20 atoms): 6 s (18 k-points) and 41 s (36 k-points, spin-polarised) on 4 vCPUs (Intel Xeon).", "r²SCAN single point, 2 runs (20 atoms, 200 k-points): 5 to 14 s each on 16 vCPUs.", "r²SCAN relaxation (20 atoms, 36 k-points, 6 steps): 9 s on 16 vCPUs (AMD EPYC).", "HSEsol relaxation (20 atoms, 18 k-points, 5 steps): 2.5 min on 16 vCPUs (AMD EPYC).", "r²SCAN single point with band energies, 2 runs (20 atoms, 48 k-points): 6 s (bands at 36 k-points) and 8 s (bands at 97 k-points) on 16 vCPUs (AMD EPYC).", "HSEsol single point with band energies (20 atoms, 24 k-points, bands at 3 k-points): 76 s on 16 vCPUs (Intel Xeon).", "Together these used 75 vCPU-minutes."]}}